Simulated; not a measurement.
{"material": "amorphous SiO₂/largely crystalline HfO₂ with an oxide layer of 75% Sc and 25% Be", "family": "dipole layers between amorphous silica and largely crystalline hafnia", "design": {"dopant": "Be", "codopant": "Sc", "share": 75}, "added_cations_1e14_per_cm2": {"Be": 1.81, "Sc": 5.44}, "method": "Learned potentials made this structure. NEP89 quenched the two films, and PET-MAD relaxed them, and then, with every mass set to 25 u, melted the middle of the stack at 5000 K, held it at 3200 K for 4.5 ps, cooled it to 1400 K in 9 ps and then to 100 K, and relaxed it. r²SCAN in our DFT code at 500 eV (PAW, Γ point, dipole correction) then relaxed it for up to 12 steps, towards 0.12 eV/Å. Atoms tagged 0 stayed where the potentials put them, and those tagged 2 moved as one body. The undoped stacks' and crystalline oxides' values were calculated beforehand in our DFT code, with the same PAW files. A threshold shift is the vacuum step of a blank, which is the same stack with a layer of HfO₂, less this stack's.", "check_against_measurements": {"summary": "This method missed its check against measured shifts twice. At first, against the stack with no layer, only three of La, Al, Y, Mg and Sc had the right sign, where four were asked. The blank was brought in after that, and Ti, Ta, Sr and three lanthanides were tried, the last with Y standing in for them in the melt. Differences between layers were then 0.32 V off (root mean square), where 0.25 was allowed and predicting no change gives 0.44. Against the blank, ten of the 11 shifts were too negative, and two of the three measured as positive weren't reproduced. The most negative shift was about twice the largest reported for it, and for the four new elements with negative measured shifts, differences were no better than predicting none. So the check supports a large change's direction, and not its size. Most measured doses are unknown, and two values are inferred from abstracts. The other elements, and the gap, thickness and energy, are unchecked.", "properties": {"threshold shift": {"bar": "missed, with differences between layers 0.32 V off, where 0.25 was allowed and predicting no change gives 0.44, and two of three measured positive shifts not reproduced", "least_change_taken_as_resolved": "0.75 V"}}}, "limits": "There is no silicon channel, gate metal or fixed charge, and the layer was put at the interface by hand. The potentials have no explicit long-range electrostatics. PET-MAD's energies favour large dipoles more than r²SCAN's do, so it probably exaggerates differences between layers. The slab's free faces can set its gap. The melt's height is fixed by an assumed volume for each oxide, which the added thickness mostly repeats.", "zero_of_the_shifts": "The blank only adds HfO₂ to HfO₂, which should shift nothing, yet its vacuum step lies 0.26 ± 0.05 V from that of the stack with no layer, for an unknown cause. So the zero of these shifts is unsure by about that much, and those from the blank were mostly more negative than the measured ones. This layer's mean shift is negative from the blank and positive from the stack with no layer, so the calculation doesn't show which way it moves a threshold.", "cells": 128, "threshold_shift_V": {"mean": -0.103, "standard_error": 0.061}, "added_thickness_angstrom": {"mean": 1.836, "standard_error": 0.025}, "slab_gap_r2SCAN_plus_HSE06_opening_eV": {"mean": 5.123, "standard_error": 0.078}, "energy_per_cation_from_crystalline_oxide_eV": {"mean": 0.249, "standard_error": 0.033}, "single_cells_shifts_V": [-0.77, -0.94, 0.02, -1.11, 0.13, 0.7, 0.14, -0.6, -0.75, -0.91, -0.11, -0.59, 0.18, -0.75, 0.54, 0.67, -0.81, 0.21, 0.32, 0.93, -0.71, 0.75, 0.42, -0.1, -0.7, -0.33, 0.08, -0.53, -0.04, 0.16, 0.5, -0.3, -0.92, 0.22, -0.38, -0.96, -1.67, -0.1, 0.47, 0.37, 0.89, -0.17, -0.49, -0.87, 0.06, 1.86, 0.45, 0.91, 0.57, -0.27, 0.25, -0.26, -0.19, 0.6, -0.66, 0.26, -0.08, -0.13, 0.65, 0.45, -2.36, 0.22, -0.15, -0.76, -0.88, -0.06, -1.04, -1.5, 0.47, 0.23, -0.33, 0.9, 1.12, -0.31, -0.83, -0.23, -0.14, 0.5, 0.04, 0.58, -0.13, 1.65, 0.64, -0.05, -0.54, 0.56, -0.58, 0.44, 0.3, -1.06, 0.33, -0.87, 0.33, 0.42, 1.11, 0.17, -1.27, -0.7, -0.75, -1.2, 1.08, -0.8, -0.11, -1.12, -0.04, -0.16, 0.06, -0.38, 0.19, -1.9, 0.51, -0.15, 0.15, -0.24, 0.53, 0.07, -0.04, 0.06, -1.12, -0.72, -0.26, 0.42, 1.03, -0.66, -0.68, -0.54, 0.36, 0.47], "report": "Means over 128 cells, each ± its standard error. Learned potentials melted, quenched and relaxed them, and r²SCAN relaxed their middles further.\nThreshold shift from the blank: −0.10 ± 0.06 V. Single cells scatter by 0.70 V, with quartiles of −0.66, −0.07 and +0.42 V.\nThat is a dipole of −0.04 ± 0.02 D for each added cation, counted positive where the hafnia's side is positive.\nFrom the stack with no layer, the shift would be +0.16 ± 0.07 V. The check against measurements didn't settle which zero is better. The two zeros give opposite signs here.\nFormal ionic charges on the same atoms, with no electronic screening, would give −0.42 ± 0.26 V from the blank.\nIn 4 of the cells, HSE06 at fixed atoms moves the shift by −0.04 ± 0.02 V. That isn't included.\nNo measured shift was compared for Be.\nMeasured with Sc alone, in other stacks: −0.05 V for a whole film of its oxide, with fixed charge taken out (Adachi et al., ECS Transactions 11(4), 157, 2007).\nBe: effective coordination number 3.2, with Be–O bonds of 1.57 Å. Of its oxygens, 49% also bind Si and 49% Hf. Its depths have a standard deviation of 1.8 Å.\nSc: effective coordination number 4.7, with Sc–O bonds of 2.07 Å. Of its oxygens, 42% also bind Si and 62% Hf. Its depths have a standard deviation of 1.8 Å.\nAgainst the stack with no layer, Si–O–Si bridges change by −2.6 ± 0.2 a cell, and oxygens on just one Si by +5.4 ± 0.4. Against the blank, whose HfO₂ itself opens about two bridges, they change by −0.6 ± 0.2 and +1.3 ± 0.3.\nThickness added to the stack with no layer: +1.84 ± 0.02 Å. The melt was held 1.89 Å taller, by an assumed 26.1 Å³ for each added cation with its oxygen, so this thickness mostly repeats an input.\nGap of the whole slab: 5.12 ± 0.08 eV, against 5.09 in the blank. It is r²SCAN's mean of 4.02 eV, plus the 1.11 eV that HSE06 adds in 4 of the cells.\nIn r²SCAN the highest filled state lies 94% on O, with 31% in the two unmelted outer layers. In r²SCAN the lowest empty state lies 39% on Hf, 36% on O, 23% on Sc, with 48% in the two unmelted outer layers. A state's shares are as our DFT code divides it among the atoms, and another division would give other shares.\nEnergy to take in a cation from BeO (space group 186, relaxed in r²SCAN in VASP) and Sc₂O₃ (space group 206, relaxed in r²SCAN in VASP): +0.25 ± 0.03 eV. It includes what the fast quench leaves in the glass.\nr²SCAN's root mean square force on the melted atoms was 0.16 eV/Å before it relaxed them. The largest force left in a cell has a median of 0.10 eV/Å, and is at most 1.26.", "run_times": ["melt and quench of 2 cells with the learned potential PET-MAD, 64 runs (163 atoms): 2,626 to 5,977 s each on 4 vCPUs (AMD EPYC, Intel Xeon).", "r²SCAN relaxation in our DFT code, 128 runs (163 atoms): 97 to 1,027 s each on 16 vCPUs (AMD EPYC, Intel Xeon).", "HSE06 single point in our DFT code, 4 runs (163 atoms): 608 to 987 s each on 16 vCPUs (AMD EPYC, Intel Xeon)."]}